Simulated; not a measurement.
{"formula": "TaW3Mo8", "space_group": "Immm", "property": "electric field gradients and quadrupole couplings", "method": {"name": "r²SCAN", "program": "dft", "known_error": "In our tests on 74 crystals, 83 quadrupole couplings of various elements lay typically 10% from the measured ones, and within 25% four times in five, though small ones can be far off."}, "notes": ["Spin–orbit coupling is left out, which can move the gradients at and beside Ta and W. In our tests it moved some heavy elements' by next to nothing, and Bi's in Bi₂Se₃ by over half."], "caution": "Some of these results are doubtful; see the notes after them.", "values": {"sites": null}, "structure": {"cell": {"a": 4.471, "b": 8.958, "c": 9.509}, "sites": [["Ta", "2a", 0, 0, 0], ["W", "2d", 0.5, 0, 0.5], ["W", "4h", 0, 0.2493, 0.5], ["Mo", "4i", 0, 0, 0.3333], ["Mo", "4j", 0.5, 0, 0.1692], ["Mo", "8l", 0, 0.2518, 0.1676]], "relaxed_in": "r²SCAN", "starting_structure": "a guess, made by putting other elements into another crystal's structure, and relaxing or resizing it with learned potentials"}, "ground_state": {"method": "r²SCAN", "program": "dft", "energy_above_hull_meV_per_atom": 3, "magnetic_order": "none"}, "notes_on_the_results": {"notes": ["The gradients are for atoms at rest. Vzz is the tensor's principal value of largest size, in 10²¹ V/m², and η its asymmetry. C_Q is the size of eQVzz/h, for ⁹⁵Mo, which has spin 5/2 and Q = −22 mb (Stone, IAEA, INDC(NDS)-0833, 2021). A site's number counts its element's sites in the structure's order. None is given as a value, since a gradient at Mo didn't settle.", "The gradient at Mo1 didn't settle, since its Vzz of about +0.31 changes by 0.10 on a coarser mesh of k-points.", "At Mo2, Vzz = −1.23 along b and η = 0, so ⁹⁵Mo has C_Q = 0.653 MHz and its highest NQR line at 0.196 MHz. A coarser mesh of k-points changes it by 9%.", "At Mo3, Vzz = +0.85 at 15° to its shortest bond (to Mo) and η = 0.52, so ⁹⁵Mo has C_Q = 0.451 MHz and its highest NQR line at 0.129 MHz.", "By Löwdin's projections, Mo2's d orbitals hold 5.29 electrons, and dxy + dx²−y² − (dxz + dyz)/2 − dz² is +0.04, with z along the axis of Vzz; Mo3's d orbitals hold 5.28 electrons, and dxy + dx²−y² − (dxz + dyz)/2 − dz² is −0.03, with z along the axis of Vzz. These counts move charge from anions to cations, so they compare only between sites with like neighbours, and to about 0.03 electron. A positive imbalance makes Vzz more positive, but uneven p orbitals, which aren't counted, often outweigh it.", "Vzz at other sites: Ta −1.01 (with η = 0.89, so of unsure sign), W1 −3.31, W2 +0.22. Vzz at Ta and W2 is unsure, since it changes much with the k-points.", "At another element's site that isn't called unsure, a coarser mesh of k-points may change the gradient by up to a quarter, or by 0.04 × 10²¹ V/m² where it is small.", "The remaining notes are on the crystal's structure and ground state.", "Learned potentials relaxed some other structures of this formula and put them higher, and DFT didn't calculate them, so one may still be lower."]}, "run_times": {"this_property": ["r²SCAN single point with electric field gradients, 2 runs (12 atoms): 9 s (540 k-points) and 14 s (1,029 k-points) on 16 vCPUs (AMD EPYC).", "r²SCAN single point (12 atoms, 540 k-points): 14 s on 16 vCPUs (AMD EPYC).", "Together these used 9.9 vCPU-minutes."]}}